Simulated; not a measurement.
{"formula": "Cs2Cd3Cl8", "space_group": "C2/m", "property": "refractive index and optical absorption", "method": {"name": "r²SCAN+rVV10 by independent particles, moved to HSE06's gap, without excitons, local fields, phonons or spin–orbit coupling", "program": "dft", "known_error": "In our tests on 54 crystals with direct gaps over 1.2 eV, it missed the refractive index measured below the gap by 3% on average, while Abbe numbers were about a quarter too high, and absorption near the edge was often only half the measured."}, "notes": ["The onsets rest on HSE06's gap, which is too narrow in such halides, and leave out excitons, which lower a real edge and so take back part of that error. In our tests on five, that gap lay from 1.5 eV under the measured edge of absorption to 0.3 above it.", "The remaining notes are on the crystal's structure and ground state.", "The gap of a halide in r²SCAN+rVV10 is typically 25 to 35% too narrow, by our tests."], "structure": {"cell": {"a": 16.414, "b": 7.823, "c": 6.803, "beta": 107.02}, "sites": [["Cs", "4i", 0.2629, 0, 0.8281], ["Cd", "2a", 0, 0, 0], ["Cd", "4h", 0, 0.2591, 0.5], ["Cl", "4i", 0.0927, 0, 0.3973], ["Cl", "4i", 0.396, 0, 0.5382], ["Cl", "8j", 0.0895, 0.2325, 0.8849]], "relaxed_in": "r²SCAN+rVV10", "starting_structure": "a calculated one from the Alexandria database"}, "values": {"refractive_index_at_long_wavelengths": 1.69, "electronic_permittivity": 2.85, "refractive_index_at_589_nm": 1.71, "birefringence_at_long_wavelengths": 0.006, "birefringence_at_589_nm": 0.007, "abbe_number": 40, "onset_of_direct_absorption_at_1_per_μm_eV": 5.38, "onset_above_band_gap_eV": 0.35, "onset_of_direct_absorption_at_10_per_μm_eV": 6.14, "direct_absorption_at_589_nm_per_μm": 0, "efficiency_of_an_ideal_solar_cell_0.5_μm_thick_by_direct_absorption_percent": 0.0}, "ground_state": {"method": "r²SCAN+rVV10", "program": "dft", "energy_above_hull_meV_per_atom": 50, "magnetic_order": "none"}, "notes_on_the_results": {"notes": ["Every transition is moved up by 0.80 eV, which makes the least direct gap 5.11 eV, as in HSE06. The band gap in HSE06 is 5.03 eV, and without phonons nothing is absorbed between the two.", "The transition across r²SCAN+rVV10's least direct gap, at Γ, is forbidden or nearly so: its Kane energy 2|p|²/m is under 0.01 eV. The first transition at that point whose mean Kane energy is 1 eV or more lies 0.27 eV higher.", "Some polarisation reaches 1 per μm at 5.36 eV, and at 5.61 eV all of them do, a spread of 0.25 eV. The first polarisation lies at 10° from c and the last perpendicular to the bc plane, 83° apart.", "Up to 12 eV, the mean ε₂, smoothed by 0.1 eV, has peaks of 4.0 at 8.6 eV and 2.8 at 9.9 eV."]}, "run_times": {"this_property": ["HSE06 single point with band energies (13 atoms, 16 k-points, bands at 5 k-points): 14 s on 16 vCPUs (AMD EPYC).", "r²SCAN+rVV10 single point with independent-particle optics (13 atoms, 48 k-points, 140 bands, k·p interpolation between the k-points): 2.0 min on 4 vCPUs (Intel Xeon).", "r²SCAN+rVV10 single point with independent-particle optics (13 atoms, 48 k-points, 1 k-point for the optics, 35 empty bands): 75 s on 4 vCPUs (Intel Xeon).", "Together these used 17 vCPU-minutes."]}}